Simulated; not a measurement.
{"reaction": "[Ti(iPr)4]2 → 2 Ti(iPr)4", "what": "Splitting the dimer of tetraisopropyltitanium, in the gas", "ligands": {"iPr": "isopropyl"}, "about": "Each species is calculated as one uncharged molecule in vacuum, in its lowest form found, whatever its form in a real solid, liquid or vapour. Molecules are chosen to fill series, and some have never been made.", "series": ["Splitting the dimer of M(iPr)4, in the gas", "Splitting the dimer of TiZ4, in the gas"], "method": {"program": "The DFT code, in Gaussian basis sets, with all electrons and scalar relativity (X2C).", "structures": "Shapes, conformers and spins were searched with the learned potential OrbMol-v2. The lowest few of each spin were then relaxed in PBE0-D3(BJ), which also gave the harmonic vibrations. That used x2c-TZVPPall on C and H, and the energies' basis on other atoms.", "energies": "Single points on those structures, each with a search for lower electronic states, in x2c-TZVPPall (quadruple zeta from K on) with added diffuse functions, and with no counterpoise correction. Open shells are unrestricted, and so is a singlet where that lowers it. Each species has the spin that is lowest in ωB97M-V, which is the main method. ωB97M(2) is a double hybrid.", "thermal_terms": "An ideal gas at 1 bar, of rigid rotors with PBE0-D3(BJ)'s unscaled harmonic vibrations. The entropy of modes under about 100 cm⁻¹ is damped by Grimme's formula. Only one conformer counts, so entropies and free energies of floppy molecules are rough. All the methods share these terms, and the spin–orbit shift.", "charges_and_bond_orders": "Intrinsic charges and spin populations come from the DFT code's own form of intrinsic atomic orbitals, and bond orders are Wiberg–Mayer indices in similar orbitals.", "spin_orbit_coupling": "Only degenerate radicals' first-order lowering is counted, from their PBE0 orbitals, or for a free atom from the DFT code's built-in PBE atom."}, "check_against_measurements": "This reaction counts as unchecked, as the check had too few cases like it. On 20 measured enthalpies of splitting dimers (halides of Li, Na, K, Al, Ga, In, Sn and Fe, and Al2Me6), ωB97M-V is off by a mean of 5 kJ/mol (3.1%), and passes the marks that were set beforehand.", "check_of_the_search": "Of 139 random reactions that were searched again, with 2.5 times the effort and other random starts, 0 of 263 species and 2 of 32 saddles came out over 4 kJ/mol lower. The largest fall in a barrier was 41 kJ/mol (13%). The reaction enthalpies moved by a mean of 0.1 kJ/mol (0.04%). That leaves out 1 whose repeat hadn't ended.", "products_less_reactants": {"enthalpy_at_298_K_kJ_per_mol": {"ωB97M-V": 24.3, "PBE0-D3(BJ)": 24.6, "r²SCAN-D4": 18.8, "ωB97M(2)": 21.4}, "agreement": "The 4 values agree on its sign. They span 6 kJ/mol, or 24% of ωB97M-V's.", "its_parts_kJ_per_mol": {"ωB97M-V electronic energy": 31.0, "spin–orbit shift": 0.0, "PBE0-D3(BJ) zero-point energy": -5.7, "heating to 298 K": -1.0}, "PBE0-D3(BJ)_entropy_at_298_K_J_per_mol_K": 193, "ωB97M-V_Gibbs_energy_at_1_bar_kJ_per_mol": {"298 K": -33, "500 K": -74, "700 K": -115}, "D3(BJ)_dispersion's_part_of_PBE0's_value_kJ_per_mol": 41.7}, "ceilings_on_the_rate": {"method": "A rough ceiling, as no path was searched: the equilibrium constant, times the rate at which the two products would rejoin if every collision of hard spheres 5 Å across did so, and at most kT/h. A barrier to rejoining, a change of spin or the need to line up makes the real rate lower, perhaps by powers of ten. It's the forward rate alone, in the high-pressure limit, so a small molecule at a reactor's pressure can be far slower, and a surface far faster. The rates aren't checked against measurements, and an error of 10 kJ/mol changes one 8-fold at 300 °C. The methods share their entropies, whose error can be tenfold too, and isn't in the spread.", "200 °C": "In every method it's at the cap that kT/h sets, 10^13.0 per s, so the energies don't limit it.", "300 °C": "In every method it's at the cap that kT/h sets, 10^13.1 per s, so the energies don't limit it.", "400 °C": "In every method it's at the cap that kT/h sets, 10^13.1 per s, so the energies don't limit it."}, "species": [{"species": "[Ti(iPr)4]2", "name": "tetraisopropyltitanium dimer", "formula": "C24H56Ti2", "spin": "singlet", "starts_relaxed": {"by the learned potential": 88, "by DFT, until clearly higher": 3}, "in_PBE0-D3(BJ)": {"bonds_to_the_centre": [{"ligand": "iPr", "count": 8, "distances_Å": {"Ti–C": 2.086}, "bond_order": 0.82, "relaxed_force_constant_N_per_m": 172, "ligand's_intrinsic_charge_e": -0.34}], "angles_degrees": {"C–Ti–C": [107, 108, 109, 110, 111]}, "distance_between_the_centres_Å": 5.392, "bond_order_between_the_centres": 0.0, "centre's_charge_e": {"intrinsic": 1.35, "Bader": 1.88}, "dipole_moment_D": 0.09, "highest_filled_level_eV": -6.49, "orbital_gap_eV": 5.42, "zero_point_energy_kJ_per_mol": 1931.4, "entropy_at_298_K_J_per_mol_K": 1061, "strongest_harmonic_infrared_bands_[cm⁻¹,km/mol]": [[492, 236], [3000, 447], [3006, 544], [3066, 334], [3105, 211]], "atoms_Å": "Ti 0.000 0.000 0.000; C -1.802 -1.934 1.465; C -1.696 -1.208 0.133; C -3.001 -0.530 -0.249; H -2.574 -2.714 1.437; H -0.869 -2.421 1.760; H -2.080 -1.249 2.271; H -1.430 -1.941 -0.649; H -2.962 -0.073 -1.240; H -3.264 0.255 0.466; H -3.838 -1.241 -0.254; C 1.035 1.693 -2.329; C -0.246 1.291 -1.617; C -1.096 2.497 -1.247; H 0.829 2.306 -3.215; H 1.616 0.831 -2.664; H 1.682 2.290 -1.678; H -0.834 0.632 -2.278; H -0.554 3.180 -0.587; H -2.025 2.220 -0.741; H -1.378 3.077 -2.135; C 2.977 -0.611 -0.207; C 1.617 -1.265 -0.387; C 1.556 -2.618 0.303; H 3.778 -1.237 -0.620; H 3.049 0.363 -0.697; H 3.205 -0.465 0.853; H 1.440 -1.409 -1.468; H 2.382 -3.268 -0.014; H 0.628 -3.156 0.100; H 1.645 -2.514 1.389; C -0.962 1.627 2.349; C 0.321 1.055 1.766; C 1.403 2.116 1.635; H -1.751 0.879 2.456; H -1.356 2.430 1.720; H -0.795 2.059 3.344; H 0.687 0.238 2.412; H 1.088 2.923 0.967; H 2.342 1.716 1.246; H 1.629 2.582 2.602; Ti 0.481 -3.512 -4.063; C -1.890 -5.068 -3.012; C -0.525 -4.564 -2.568; C 0.289 -5.653 -1.889; H -2.481 -5.427 -2.160; H -2.485 -4.299 -3.511; H -1.797 -5.909 -3.705; H -0.669 -3.729 -1.859; H 1.238 -5.284 -1.495; H 0.515 -6.470 -2.582; H -0.258 -6.099 -1.048; C 3.184 -2.080 -3.987; C 2.481 -3.336 -3.503; C 3.266 -4.595 -3.838; H 4.206 -2.012 -3.593; H 2.664 -1.167 -3.687; H 3.267 -2.065 -5.078; H 2.353 -3.279 -2.409; H 3.415 -4.696 -4.917; H 2.773 -5.506 -3.488; H 4.264 -4.578 -3.383; C 0.016 -0.798 -5.369; C -0.368 -1.605 -4.139; C -1.866 -1.556 -3.890; H -0.274 0.255 -5.262; H 1.091 -0.812 -5.569; H -0.491 -1.177 -6.261; H 0.154 -1.176 -3.265; H -2.232 -0.521 -3.847; H -2.156 -2.037 -2.954; H -2.419 -2.046 -4.697; C 0.453 -5.965 -5.819; C 0.294 -4.455 -5.910; C 1.196 -3.856 -6.977; H -0.192 -6.416 -5.062; H 1.484 -6.237 -5.576; H 0.215 -6.454 -6.772; H -0.758 -4.210 -6.141; H 2.251 -4.046 -6.757; H 1.072 -2.775 -7.078; H 1.000 -4.294 -7.964"}}, {"species": "Ti(iPr)4", "name": "tetraisopropyltitanium", "formula": "C12H28Ti", "spin": "singlet", "starts_relaxed": {"by the learned potential": 32, "by DFT, until clearly higher": 2}, "in_PBE0-D3(BJ)": {"bonds_to_the_centre": [{"ligand": "iPr", "count": 4, "distances_Å": {"Ti–C": 2.083}, "bond_order": 0.81, "relaxed_force_constant_N_per_m": 176, "ligand's_intrinsic_charge_e": -0.34}], "angles_degrees": {"C–Ti–C": [108, 112]}, "centre's_charge_e": {"intrinsic": 1.36, "Bader": 1.88}, "dipole_moment_D": 0.0, "highest_filled_level_eV": -6.48, "orbital_gap_eV": 5.45, "zero_point_energy_kJ_per_mol": 962.8, "entropy_at_298_K_J_per_mol_K": 627, "strongest_harmonic_infrared_bands_[cm⁻¹,km/mol]": [[510, 157], [2967, 99], [3002, 522], [3063, 207], [3104, 102]], "atoms_Å": "Ti 0.000 0.000 0.000; C 0.128 0.380 -3.055; C 0.423 1.071 -1.736; C -0.231 2.442 -1.638; H -0.940 0.164 -3.164; H 0.411 1.004 -3.912; H 0.664 -0.567 -3.154; H 1.514 1.187 -1.621; H -1.319 2.372 -1.732; H 0.111 3.114 -2.436; H -0.017 2.944 -0.689; C -2.555 1.290 1.135; C -2.030 0.034 0.464; C -2.823 -0.336 -0.782; H -3.624 1.209 1.369; H -2.442 2.166 0.488; H -2.035 1.507 2.071; H -2.075 -0.807 1.177; H -2.448 -1.242 -1.267; H -3.881 -0.514 -0.552; H -2.795 0.467 -1.525; C 2.456 1.343 1.285; C 1.041 0.878 1.577; C 0.969 -0.045 2.785; H 2.917 1.818 2.161; H 3.103 0.506 1.006; H 2.492 2.069 0.469; H 0.399 1.756 1.761; H 1.581 -0.940 2.639; H 1.342 0.444 3.694; H -0.051 -0.378 3.001; C -0.034 -3.014 0.636; C 0.563 -1.982 -0.304; C 2.082 -2.056 -0.360; H 0.295 -4.031 0.385; H 0.269 -2.835 1.672; H -1.126 -3.013 0.611; H 0.161 -2.138 -1.319; H 2.516 -1.316 -1.040; H 2.526 -1.892 0.627; H 2.430 -3.040 -0.700"}}], "notes_on_the_results": {"remarks": ["The lowest dimer found is a loose pair, with no bonded bridge."]}, "run_times": ["search over shapes, conformers and spins, with the learned potential OrbMol-v2, 2 runs (41 to 82 atoms): 444 to 5,322 s each on 4 vCPUs (AMD EPYC).", "PBE0-D3(BJ) relaxations and vibrations, in the DFT code (82 atoms): 193 s on one H200.", "single points in four functionals, with PBE0's charges and bond orders, in the DFT code (82 atoms): 98 s on one H200.", "PBE0-D3(BJ) relaxations and vibrations, in the DFT code (41 atoms): 518 s on 16 vCPUs (AMD EPYC).", "single points in four functionals, with PBE0's charges and bond orders, in the DFT code (41 atoms): 493 s on 16 vCPUs (AMD EPYC)."]}